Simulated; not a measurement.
{"title": "HF breaking the Si–O back bond of (*CH₂)(*O)₂SiF, with a second HF as the proton's relay, on α-cristobalite SiO₂(101) with 4.9 single silanols per nm²", "sort": "cleavage of a back bond", "process": "chemical etching, by neutral molecules or atoms in a vacuum, with no ions, light or solvent", "equation": "(*CH₂)(*O)₂SiF + HF(g) + HF(g) → (*CH₂)(*O)SiF₂ + *OH + HF(g)", "notation": "A star marks an atom that is bound to the rest of the solid, a dot a dangling bond, and (g) one molecule or atom in the gas.", "surface": "α-cristobalite SiO₂(101) with 4.9 single silanols per nm². CH₂ took the place of one of the O atoms that bind the reacting atom to the solid. On the reacting Si atom, F took the place of OH.", "molecules": ["HF, hydrogen fluoride"], "series": [{"series": "A molecule breaks one of a surface atom's bonds (the etchant: HF; the surface: α-cristobalite SiO₂(101) with 4.9 single silanols per nm²; the site: 1; the bond: to *O (a back bond); the atom's end groups: F; the atom's bonds to the solid: 3; the atom's replaced neighbours: 1 CH₂)", "what_changes": "the proton's relay", "here": "HF"}, {"series": "A molecule breaks one of a surface atom's bonds (the etchant: HF; the proton's relay: HF; the surface: α-cristobalite SiO₂(101) with 4.9 single silanols per nm²; the site: 1; the atom's end groups: F; the atom's bonds to the solid: 3; the atom's replaced neighbours: 1 CH₂; the kind of bond: one to the solid)", "what_changes": "the bond", "here": "to *O (a back bond)"}, {"series": "A molecule breaks one of a surface atom's bonds (the etchant: HF; the proton's relay: HF; the surface: α-cristobalite SiO₂(101) with 4.9 single silanols per nm²; the site: 1; the atom's end groups: F; the atom's bonds to the solid: 3; the kind of bond: one to the solid)", "what_changes": "the atom's replaced neighbours, and where an atom has unlike bonds the one that breaks", "here": "1 CH₂, bond to *O (a back bond)"}], "method": {"slab": "The slab was cut from the bulk crystal, with two sheets of tetrahedra. Its lowest layers are held at the bulk's places, and their cut bonds are capped with H. Its top was annealed with the learned potential PET-MAD-S 1.6, and r²SCAN+rVV10 then chose among several forms. For this record DFT relaxed all but the 40 held atoms of the slab's 113 (Si₃₂CH₁₇O₆₂F), in a periodic cell of 12.86 by 12.86 Å at 99° (1.63 nm²) that is 25 Å high. The cell's sides and the held atoms' places were set beforehand, with our DFT code, another plane-wave PAW code.", "dft": "Plane-wave PAW DFT in VASP 6.6.1, with a cutoff of 500 eV, the Γ point alone, Gaussian smearing of 0.01 eV and a dipole correction. Each gas is one molecule in a box, at the same cutoff. The PAW datasets are VASP's C_GW_new, F_GW_new, H_GW, O_GW_new and Si, whose projectors are applied in real space on slabs. Structures were converged on r²SCAN+rVV10's own forces, to 0.03 eV/Å unless a doubt says otherwise, by our optimiser, in which a learned potential only chooses the next point. Each energy is then a single point from a fresh start, with its total moment held at a whole number. Where a closed shell on a slab had orbitals that polarise easily, or a narrow gap, a start with opposed moments was tried too, and a triplet if that won, if the gap was narrow or, in r²SCAN+rVV10, if one atom had filled and empty levels close together. A molecule with a small gap was tried at other total moments. Other methods began from r²SCAN+rVV10's moments, and on a slab kept an open shell's total. The lowest state is given, and that search can miss a lower one. The values in HSE06-D3(BJ), rev-vdW-DF2 and RPBE are such single points on r²SCAN+rVV10's structures, and not those methods' own minima or saddles. RPBE has no dispersion term, so can put a state that dispersion binds, as it does a large adsorbed molecule, far too high. Short launches in RPBE start each run, seed its spins, and print the charges of r²SCAN+rVV10's orbitals, which they then hold still. Their energies and forces, of which VASP can warn, aren't used. HSE06's exact exchange is on VASP's coarser grid (PRECFOCK = Fast), which by an estimate puts about 1% of such cases off by 0.02 to 0.05 eV, or over 10% of a small value.", "search": "Paths were searched with the potential PET-MAD (PET-MAD-S 1.6, learned from r²SCAN without spin), with D3(BJ) added. From 2 choices of reacting atoms it relaxed 171 poses with the bonds half made, tried to climb from 21 of them to saddles, and drove the bonds from 16 other starts, and found 24 paths, repeats included. 6 of the lowest paths were then tried in DFT. The record gives one that runs downhill from the gas if there is one, and otherwise the lowest, preferring those without side reactions. Each saddle has a negative curvature in DFT, and was followed down on both sides. A lower path, or another reaction altogether, may exist. Any barrier between the gas and the path's start wasn't searched for in DFT. Beside those counts, a second search from 31 new starts, with another learned potential, offered DFT two further paths. The path that is given came from it. The lowest product was also sought by a second search, from new starts. Adsorbed forms were then sought again, by 236 relaxations on PET-MAD, this time also keeping those in which a proton passes to a base. DFT relaxed none of the new forms.", "clusters": "A value “on a cluster” is the slab's in HSE06-D3(BJ), plus the named method's less HSE06-D3(BJ)'s on CH9F3O2Si2, which is cut from each structure around the reacting atoms, with H on its 5 cut bonds. A gas is its own cluster. Those runs are PySCF's, all-electron and scalar-relativistic (X2C), with density fitting and no counterpoise correction. The functionals are in x2c-TZVPPall with added diffuse functions, and the VV10 and rVV10 terms are evaluated on densities that were converged without them. CCSD(T) is on restricted Hartree–Fock orbitals in x2c-TZVPPall, with a frozen core, and without the empty natural orbitals that MP2 and HSE06 hardly fill. MP2 adds those orbitals and the step to x2c-QZVPPall with diffuse functions, without extrapolating. Whatever the cluster leaves out, such as most of a molecule's binding by dispersion, stays the hybrid's. As a test of the cut, the change from r²SCAN+rVV10 to HSE06-D3(BJ) in the barrier differs by 0.02 eV between cluster and slab, or 1% of that value. In six steps of deposition, ωB97M-V's values on a cluster lay a mean 0.07 eV (6%) from its values on the whole slab in our DFT code, mostly binding more, and 0.19 eV (25%) for one adsorption.", "zero_point_terms": "They are harmonic, from the vibrations of 12 atoms at and around the reacting bonds, with all the others held. DFT's are from central differences of 0.03 Å, which soften the turning of an X–H, so that a free H₂'s or HF's reads up to about 200i cm⁻¹. "}, "known_errors": ["Where 17 saddles from the same search were set against experiments, mostly for small molecules on silicon and metals, r²SCAN+rVV10's energy from the gas was off by 0.38 eV on average (70% of their mean size), and too low in 16. Against seven measured activation energies of eliminations from silanes, halodisilanes and germanes in the gas, r²SCAN+rVV10 with zero-point terms was off by 0.18 eV on average (8%), and missed our mark on the changes between like reactions (0.28 eV off, or about 100% of their mean size). On those molecules ωB97M-V (7%) and CCSD(T) (5%) met our marks. The highest step of one atom's removal didn't predict the measured activation energies of eight whole etches of Si and SiO₂, and missed our mark. Three of those, all by halogens or their atoms, had a stage for which no path to a stable product was found, and the other five were off by 0.8 eV on average (about 80%). These checks, and any counts of repeated searches, are from calculations in our DFT code, another code. The quickest 26 of 28 steps that were searched afresh in both codes had the same sort of outcome, though in one a search found only a part of the path. Their r²SCAN+rVV10 barriers and other energies differed by a mean 0.018 eV (under 2%), and by at most 0.05 eV but for two reaction energies (0.13 and 0.28 eV), whose searches probably found different products. The other 2 weren't compared.", "In a random 44 steps with a whole barrier, a harder search from another seed moved that by a mean 0.04 eV (3%), and lowered no highest saddle by over 0.05 eV, but in two it found only a barrier 0.3 or 0.5 eV (5 or 48%) higher. Of eight with a partial or stray path, it lowered one by 1.05 eV (75% of those barriers' mean). Of 11 with no barrier, it gave a saddle in one. ", "Energies are electronic ones, extrapolated to no smearing, with no zero-point, thermal or entropy terms and no spin–orbit coupling. They hold for this slab and coverage, and the slab's size wasn't varied for this case.", "A lower adsorbed form may still lie nearby. "], "doubts": ["Some of these results are doubtful; see the notes after them."], "reacting_bonds": {"mechanism_searched": "The reacting Si atom gains F, and the O atom from which it parts gains H. The proton goes by way of a second HF, which takes it and gives up one of its own.", "site_and_mechanism": "by a relay", "bonds_to_form": ["Si81–F114", "F116–H115", "O78–H117"], "bonds_to_break": ["F114–H115", "F116–H117", "Si81–O78"]}, "outcome": "One saddle was found on the path.", "values": [{"quantity": "barrier", "definition": "The energy of the saddle less that of the adsorbed complex. The path itself starts 0.71 eV above the latter, and no barrier between those two was calculated.", "eV": {"r²SCAN+rVV10": 1.68, "CCSD(T) on a cluster": 2.0, "HSE06-D3(BJ)": 1.83, "rev-vdW-DF2": 1.66, "RPBE": 1.87, "ωB97M-V on a cluster": 1.85}, "agreement": "The slab's 3 methods with dispersion span 0.17 eV, or 10% of r²SCAN+rVV10's value.", "zero_point_term_to_add_eV": {"r²SCAN+rVV10": -0.04}}, {"quantity": "saddle's energy from the gas", "definition": "The energy of the saddle less that of the reactants apart. It's negative where the saddle lies below the gas's level.", "eV": {"r²SCAN+rVV10": 0.28, "CCSD(T) on a cluster": 0.76, "HSE06-D3(BJ)": 0.56, "rev-vdW-DF2": 0.37, "RPBE": 1.17, "ωB97M-V on a cluster": 0.58}, "agreement": "The slab's 3 methods with dispersion agree on the sign, and span 0.28 eV, or 100% of r²SCAN+rVV10's value. RPBE, without dispersion, has the same sign as r²SCAN+rVV10.", "zero_point_term_to_add_eV": {"r²SCAN+rVV10": 0.12}}, {"quantity": "reverse barrier", "definition": "The energy of the saddle less that of the path's end.", "eV": {"r²SCAN+rVV10": 0.75, "CCSD(T) on a cluster": 1.02, "HSE06-D3(BJ)": 0.84, "rev-vdW-DF2": 0.69, "RPBE": 0.96, "ωB97M-V on a cluster": 0.91}, "agreement": "The slab's 3 methods with dispersion span 0.15 eV, or 20% of r²SCAN+rVV10's value.", "zero_point_term_to_add_eV": {"r²SCAN+rVV10": -0.05}}, {"quantity": "adsorption energy", "definition": "The energy of the adsorbed complex less that of the reactants apart. It's negative where the gas binds, before it reacts. Only places near the reacting sites were searched.", "eV": {"r²SCAN+rVV10": -1.4, "CCSD(T) on a cluster": -1.24, "HSE06-D3(BJ)": -1.27, "rev-vdW-DF2": -1.29, "RPBE": -0.71, "ωB97M-V on a cluster": -1.28}, "agreement": "The slab's 3 methods with dispersion agree on the sign, and span 0.13 eV, or 9% of r²SCAN+rVV10's value. RPBE, without dispersion, has the same sign as r²SCAN+rVV10.", "zero_point_term_to_add_eV": {"r²SCAN+rVV10": 0.16}}, {"quantity": "reaction energy", "definition": "The energy of the products apart less that of the reactants apart. It's negative where the step releases energy. The surface after was relaxed from this path's end, and may not be in its lowest form.", "eV": {"r²SCAN+rVV10": 0.09, "CCSD(T) on a cluster": 0.22, "HSE06-D3(BJ)": 0.23, "rev-vdW-DF2": 0.19, "RPBE": 0.47, "ωB97M-V on a cluster": 0.17}, "agreement": "The slab's 3 methods with dispersion agree on the sign, and span 0.14 eV. RPBE, without dispersion, has the same sign as r²SCAN+rVV10.", "zero_point_term_to_add_eV": {"r²SCAN+rVV10": 0.1}}, {"quantity": "reaction energy to the lowest product found", "definition": "The same equation's energy, to the lowest product of a separate search over sites and conformers, which a learned potential proposed and DFT relaxed. No path to that product was calculated. This case's series take this value. Its route or site: by a relay. In it O57 is bonded to H117 and Si53; Si81 is bonded to F114, F113, O78 and C85; F114 is bonded to Si81; H117 is bonded to O57.", "eV": {"r²SCAN+rVV10": -0.43, "HSE06-D3(BJ)": -0.3, "rev-vdW-DF2": -0.33, "RPBE": -0.04}, "agreement": "The slab's 3 methods with dispersion agree on the sign, and span 0.13 eV, or 30% of r²SCAN+rVV10's value. RPBE, without dispersion, has the same sign as r²SCAN+rVV10."}, {"quantity": "reaction energy before anything leaves", "definition": "The energy of the path's end less that of the reactants apart.", "eV": {"r²SCAN+rVV10": -0.47, "CCSD(T) on a cluster": -0.26, "HSE06-D3(BJ)": -0.28, "rev-vdW-DF2": -0.32, "RPBE": 0.21, "ωB97M-V on a cluster": -0.33}, "agreement": "The slab's 3 methods with dispersion agree on the sign, and span 0.19 eV, or 40% of r²SCAN+rVV10's value. RPBE, without dispersion, has the opposite sign to r²SCAN+rVV10.", "zero_point_term_to_add_eV": {"r²SCAN+rVV10": 0.18}}, {"quantity": "desorption energy of what leaves", "definition": "The energy of the products apart less that of the path's end. It includes the surface's relaxation afterwards, and no barrier to it was searched for. In r²SCAN+rVV10 its surface after the step lies 0.52 eV above the lowest product found, so a better way to the gas may need up to that much less.", "eV": {"r²SCAN+rVV10": 0.57, "CCSD(T) on a cluster": 0.48, "HSE06-D3(BJ)": 0.51, "rev-vdW-DF2": 0.51, "RPBE": 0.26, "ωB97M-V on a cluster": 0.5}, "agreement": "The slab's 3 methods with dispersion agree on the sign, and span 0.06 eV, or 11% of r²SCAN+rVV10's value. RPBE, without dispersion, has the same sign as r²SCAN+rVV10.", "zero_point_term_to_add_eV": {"r²SCAN+rVV10": -0.07}}], "rate_constants": {"about": "log₁₀ of rates in s⁻¹ over one saddle at one site, by harmonic transition-state theory. Each takes its method's energies, and r²SCAN+rVV10's quantum vibrations of the atoms that the zero-point terms cover, with those under 50 cm⁻¹ raised to that. The spread is that of the methods with dispersion. It isn't the whole error, since tunnelling, other paths, anharmonic motion and the other atoms' entropy are left out. None is given where a barrier is too low for the theory, or from a molecule that the method binds by under 3kT. They haven't been checked against measurements, and aren't rates of growth or etching.", "tables": [{"of": "From the adsorbed complex over the saddle. The molecule can desorb instead, so this doesn't rank gases by how readily they react.", "rates": [{"celsius": 25, "log10_per_second": {"r²SCAN+rVV10": -15.5, "CCSD(T) on a cluster": -21.0, "HSE06-D3(BJ)": -18.1, "rev-vdW-DF2": -15.2, "RPBE": -18.8, "ωB97M-V on a cluster": -18.5}, "spread_in_decades": 5.8}, {"celsius": 250, "log10_per_second": {"r²SCAN+rVV10": -3.8, "CCSD(T) on a cluster": -6.9, "HSE06-D3(BJ)": -5.3, "rev-vdW-DF2": -3.6, "RPBE": -5.7, "ωB97M-V on a cluster": -5.5}, "spread_in_decades": 3.3}, {"celsius": 600, "log10_per_second": {"r²SCAN+rVV10": 2.4, "CCSD(T) on a cluster": 0.5, "HSE06-D3(BJ)": 1.5, "rev-vdW-DF2": 2.5, "RPBE": 1.3, "ωB97M-V on a cluster": 1.4}, "spread_in_decades": 2.0}]}, {"of": "Backwards from the path's end over the saddle. The molecule can desorb instead, so this doesn't rank gases by how readily they react.", "rates": [{"celsius": 25, "log10_per_second": {"r²SCAN+rVV10": 0.2, "CCSD(T) on a cluster": -4.3, "HSE06-D3(BJ)": -1.3, "rev-vdW-DF2": 1.3, "RPBE": -3.3, "ωB97M-V on a cluster": -2.4}, "spread_in_decades": 5.6}, {"celsius": 250, "log10_per_second": {"r²SCAN+rVV10": 5.0, "CCSD(T) on a cluster": 2.5, "HSE06-D3(BJ)": 4.2, "rev-vdW-DF2": 5.7, "RPBE": 3.1, "ωB97M-V on a cluster": 3.5}, "spread_in_decades": 3.2}, {"celsius": 600, "log10_per_second": {"r²SCAN+rVV10": 7.5, "CCSD(T) on a cluster": 6.0, "HSE06-D3(BJ)": 7.0, "rev-vdW-DF2": 7.9, "RPBE": null, "ωB97M-V on a cluster": 6.6}, "spread_in_decades": 1.9}]}]}, "states": {"about": "All of these are r²SCAN+rVV10's, unless a key names another method. An atom's number is its place in the cell, and a bonded neighbour is any atom within about 1.3 times the sum of the covalent radii, which at a saddle can be a mere contact. Energies count from the surface before the step, with any arriving gas far away. An imaginary wavenumber is from DFT's curvature along a direction that the optimiser's model gave, so its size is roughly a lower limit. Stiff vibrations are the harmonic ones above 1300 cm⁻¹, of the atoms around the reacting bonds alone. A slab's gap and edges are those of the whole thin slab at its k-points, surface states and underside included, so they aren't the material's own. Where a molecule has no bound empty level, its LUMO is a state of its box. The dipole is the whole cell's, and is positive where its positive end is on top. Bader's charges are from VASP's smooth valence density, in basins that critic2 found, and in tests lay up to 0.23 e from those of our DFT code (about 6% of Si's, and 10% of H's). ", "in_order": [{"state": "the surface before the step", "is": "a minimum", "lengths_Å": {"Si81–O78": 1.62}, "stiff_vibrations_per_cm": [1377, 3018, 3072], "bonded_neighbours_Å": {"O78": "Si54 1.62, Si81 1.62", "Si81": "F113 1.60, O78 1.62, O57 1.62, C85 1.83"}, "bader_charges_e": {"O78": -1.63, "Si81": 3.14}, "gap_eV": {"r²SCAN+rVV10": 6.7, "HSE06-D3(BJ)": 7.75}, "band_edges_from_the_vacuum_eV": {"r²SCAN+rVV10": {"highest_filled": -8.19, "lowest_empty": -1.49}, "HSE06-D3(BJ)": {"highest_filled": -9.1, "lowest_empty": -1.35}}, "dipole_e_Å": -0.02, "angles_deg": {"Si81–O78–Si54": 138}}, {"state": "the first arriving gas", "is": "a molecule of HF", "lengths_Å": {"F114–H115": 0.92}, "stiff_vibrations_per_cm": [4055], "bonded_neighbours_Å": {"F114": "H115 0.92", "H115": "F114 0.92"}, "bader_charges_e": {"F114": -0.77, "H115": 0.77}, "homo_lumo_gap_eV": {"r²SCAN+rVV10": 9.72, "HSE06-D3(BJ)": 10.73}}, {"state": "the second arriving gas", "is": "a molecule of HF", "lengths_Å": {"F116–H117": 0.92}, "stiff_vibrations_per_cm": [4055], "bonded_neighbours_Å": {"F116": "H117 0.92", "H117": "F116 0.92"}, "bader_charges_e": {"F116": -0.77, "H117": 0.77}, "homo_lumo_gap_eV": {"r²SCAN+rVV10": 9.72, "HSE06-D3(BJ)": 10.73}}, {"state": "the adsorbed complex", "is": "a minimum off the path, the lowest that was found with the gas whole, which may lie at another site", "energy_eV": -1.4, "lengths_Å": {"F116–H115": 3.4, "F114–H115": 0.97, "F116–H117": 0.96, "H115–O98": 1.52, "H117–O97": 1.59}, "stiff_vibrations_per_cm": [1377, 3019, 3022, 3077, 3197], "bonded_neighbours_Å": {"O97": "H101 0.97, Si73 1.65", "O98": "H102 0.99, Si74 1.64", "F114": "H115 0.97", "H115": "F114 0.97", "F116": "H117 0.96", "H117": "F116 0.96"}, "bader_charges_e": {"O97": -1.47, "O98": -1.49, "F114": -0.8, "H115": 0.77, "F116": -0.79, "H117": 0.77, "sum over the atoms from the gas": -0.06}, "gap_eV": {"r²SCAN+rVV10": 6.76, "HSE06-D3(BJ)": 7.8}, "dipole_e_Å": -0.3}, {"state": "the path's start", "is": "a minimum", "energy_eV": -0.69, "lengths_Å": {"Si81–F114": 3.66, "F116–H115": 1.74, "O78–H117": 1.63, "F114–H115": 0.93, "F116–H117": 0.96, "Si81–O78": 1.65}}, {"state": "the saddle", "is": "a saddle", "energy_eV": 0.28, "lengths_Å": {"Si81–F114": 1.98, "F116–H115": 1.14, "O78–H117": 1.06, "F114–H115": 1.12, "F116–H117": 1.38, "Si81–O78": 1.75}, "angles_deg": {"H115–F114–Si81": 112, "O78–Si81–F114": 84, "F114–H115–F116": 160, "H117–F116–H115": 81, "F116–H117–O78": 166, "Si81–O78–H117": 110}, "imaginary_wavenumber_per_cm": 229, "stiff_vibrations_per_cm": [1384, 1390, 1461, 1706, 2361, 3019, 3083], "bonded_neighbours_Å": {"O78": "H117 1.06, Si54 1.71, Si81 1.75", "Si81": "F113 1.62, F114 1.98, O57 1.66, O78 1.75, C85 1.84", "F114": "H115 1.12, Si81 1.98", "H115": "F114 1.12, F116 1.14", "F116": "H115 1.14", "H117": "O78 1.06"}, "bader_charges_e": {"O78": -1.56, "Si81": 3.14, "F114": -0.81, "H115": 0.74, "F116": -0.77, "H117": 0.69}, "gap_eV": {"r²SCAN+rVV10": 6.53, "HSE06-D3(BJ)": 7.58}, "dipole_e_Å": -0.05}, {"state": "the path's end", "is": "a minimum", "energy_eV": -0.47, "lengths_Å": {"Si81–F114": 1.61, "F116–H115": 0.94, "O78–H117": 0.97, "F114–H115": 1.67, "F116–H117": 4.04, "Si81–O78": 2.62}, "stiff_vibrations_per_cm": [1399, 3017, 3073, 3684, 3691], "bonded_neighbours_Å": {"O78": "H117 0.97, Si54 1.63", "Si81": "F113 1.61, F114 1.61, O57 1.62, C85 1.83", "F114": "Si81 1.61", "H115": "F116 0.94", "F116": "H115 0.94", "H117": "O78 0.97"}, "bader_charges_e": {"O78": -1.48, "Si81": 3.14, "F114": -0.85, "H115": 0.78, "F116": -0.78, "H117": 0.68}, "gap_eV": {"r²SCAN+rVV10": 6.59, "HSE06-D3(BJ)": 7.68}, "dipole_e_Å": -0.16}, {"state": "the surface after the step", "is": "a minimum", "lengths_Å": {"Si81–F114": 1.59, "O78–H117": 0.97, "Si81–O78": 2.63}, "stiff_vibrations_per_cm": [1396, 3011, 3069, 3694], "bonded_neighbours_Å": {"O78": "H117 0.97, Si54 1.63", "Si81": "F114 1.59, F113 1.61, O57 1.63, C85 1.84", "F114": "Si81 1.59", "H117": "O78 0.97"}, "bader_charges_e": {"O78": -1.49, "Si81": 3.14, "F114": -0.85, "H117": 0.69}, "gap_eV": {"r²SCAN+rVV10": 6.54, "HSE06-D3(BJ)": 7.6}, "band_edges_from_the_vacuum_eV": {"r²SCAN+rVV10": {"highest_filled": -8.06, "lowest_empty": -1.51}, "HSE06-D3(BJ)": {"highest_filled": -8.98, "lowest_empty": -1.38}}, "dipole_e_Å": -0.03}, {"state": "the leaving gas", "is": "a molecule of HF", "lengths_Å": {"F116–H115": 0.92}, "stiff_vibrations_per_cm": [4045], "bonded_neighbours_Å": {"H115": "F116 0.92", "F116": "H115 0.92"}, "bader_charges_e": {"H115": 0.78, "F116": -0.78}, "homo_lumo_gap_eV": {"r²SCAN+rVV10": 9.72, "HSE06-D3(BJ)": 10.72}}]}, "structures": {"about": "Positions in Å of the reacting groups and the atoms that hold them, with the vacuum along +z. The minima and saddles are r²SCAN+rVV10's. The slab is periodic in its plane, so two bonded atoms may be printed a cell apart.", "the path's start": "Si54 4.56 0.36 11.31; O57 7.32 -1.57 11.54; O78 5.71 0.29 12.49; Si81 7.11 -0.55 12.76; C85 8.46 0.60 13.17; F113 6.76 -1.46 14.03; F114 7.38 0.54 16.25; H115 6.51 0.59 15.91; F116 5.08 0.79 14.94; H117 5.21 0.53 14.02", "the saddle": "Si54 4.61 0.38 11.33; O57 7.38 -1.38 11.55; O78 5.82 0.34 12.54; Si81 7.18 -0.65 13.03; C85 8.67 0.42 13.23; F113 6.89 -2.04 13.80; F114 6.66 -0.06 14.85; H115 6.11 0.92 14.84; F116 5.52 1.80 14.44; H117 5.63 1.07 13.27", "the path's end": "Si54 4.72 0.54 11.33; O57 7.48 -1.65 11.91; O78 6.01 0.90 12.26; Si81 7.61 -0.88 13.33; C85 8.58 0.67 13.34; F113 8.29 -1.91 14.36; F114 6.16 -0.89 14.03; H115 5.10 0.00 14.96; F116 4.73 0.65 15.52; H117 6.46 1.72 12.03"}, "notes_on_the_results": {"doubts": ["The path's start lies 0.71 eV above the adsorbed complex. No path up to it was converged, so a higher saddle may lie there."]}, "run_times": ["relaxations with the learned potential PET-MAD and D3(BJ) (113 atoms): 54 s on 8 vCPUs (Intel Xeon).", "search for the lowest product with the learned potential PET-MAD and D3(BJ), 2 runs (115 to 117 atoms): 372 to 525 s each on 16 vCPUs (AMD EPYC, Intel Xeon).", "search for the step's paths with the learned potential PET-MAD and D3(BJ) (117 atoms): 4,868 s on 16 vCPUs (AMD EPYC).", "starts for a second search with the learned potential PET-MAD and D3(BJ) (117 atoms): 406 s on 8 vCPUs (AMD EPYC).", "searches for saddles and their ends with a learned potential, and not DFT (117 atoms): 247 s on one shared H100.", "single points on a second search's paths with the learned potential PET-MAD and D3(BJ) (117 atoms): 183 s on 4 vCPUs (AMD EPYC).", "first guesses at the step's saddles with the learned potential PET-MAD and D3(BJ) (115 atoms): 332 s on 16 vCPUs (Intel Xeon).", "relaxations with a learned potential, and not DFT (115 atoms): 54 s on one shared H100.", "checks of the proposed structures with the learned potential PET-MAD and D3(BJ) (115 atoms): 23 s on 8 vCPUs (AMD EPYC).", "search for adsorbed complexes with the learned potential PET-MAD and D3(BJ), 2 runs (117 atoms): 713 to 751 s each on 16 vCPUs (AMD EPYC).", "single points of a molecule or a capped cluster in HSE06-D3(BJ), ωB97M-V, r²SCAN+rVV10, in a triple-zeta basis, in PySCF, 7 runs (2 to 17 atoms): 9 to 135 s each on 8 vCPUs (AMD EPYC, Intel Xeon).", "CCSD(T) of a molecule or a capped cluster in a triple-zeta basis, with MP2 in a quadruple-zeta one, in PySCF, 3 runs (2 to 13 atoms): 7 to 127 s each on 8 vCPUs (AMD EPYC).", "CCSD(T) of a molecule or a capped cluster in a triple-zeta basis, with MP2 in a quadruple-zeta one, in PySCF, 4 runs (15 to 17 atoms): 248 to 586 s each on 16 vCPUs (AMD EPYC, Intel Xeon)."]}